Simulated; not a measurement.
{"formula": "Cs3Sb2I9", "space_group": "P-3m1", "property": "relaxed structure and ground state", "method": {"name": "MS2", "program": "VASP 6.6.1", "in_general": "The crystal is relaxed with density functional theory in VASP, a plane-wave PAW code, using MS2, a meta-GGA functional, with spin. DFT starts from a learned potential's guess (PET-MAD or PET-OMat) where that lies near the starting structure, and from the starting structure too where the guess goes far. A few collinear magnetic orders are tried wherever a moment survives, and the relaxation keeps the starting symmetry unless such an order lowers it. All this is at 0 K, for perfectly ordered crystals, without zero-point energy, spin–orbit coupling, a Hubbard U or long-range dispersion forces. VASP gives the energies, forces and stresses, and our own optimiser moves the atoms and the cell, with the stress corrected for the finite cutoff. In our tests, runs on one structure settled in states up to 0.17 eV per atom apart, and volumes were up to 8% too small.", "caveats": ["Spin–orbit coupling, which is left out, may narrow this gap. In our tests on 207 iodides, pooled over methods from PBE and r²SCAN to hybrids and G₀W₀, it took 0.2 eV off the gap in the median, and up to 0.5."]}, "caution": "Some of these results are doubtful; see the notes after them.", "structure": {"cell": {"a": 8.517, "c": 10.476}, "sites": [["Cs", "1a", 0, 0, 0], ["Cs", "2d", "1/3", "2/3", 0.3286], ["Sb", "2d", "1/3", "2/3", 0.8142], ["I", "3e", 0.5, 0, 0], ["I", "6i", 0.169, 0.831, 0.6645]], "relaxed_in": "MS2", "starting_structure": "a measured one from the Crystallography Open Database", "before_relaxation": {"space_group": "P-3m1", "cell": {"a": 8.435, "c": 10.39}, "sites": [["Cs", "1a", 0, 0, 0], ["Cs", "2d", "1/3", "2/3", 0.3257], ["Sb", "2d", "1/3", "2/3", 0.8096], ["I", "3e", 0.5, 0, 0], ["I", "6i", 0.1677, 0.8323, 0.6608]]}}, "values": {"volume_Å3_per_atom": 47.01, "density_g_per_cm3": 4.5, "formation_energy_eV_per_atom": -0.946, "band_gap_eV": 1.51, "least_direct_gap_eV": 1.53, "magnetic_order": "none"}, "measured": ["Measured at an unlisted temperature: a = 8.435 Å and c = 10.390 Å (Zhurnal Strukturnoi Khimii 40, 705, 1999; COD 1520793). The relaxed volume is 2.8% larger. In the measured cell, the relaxed fractional coordinates put every atom within 0.05 Å of its measured place."], "notes_on_the_results": {"notes": ["Relaxed Cs₃Sb₂I₉: space group P-3m1, 14 atoms in the primitive cell, 47.01 Å³ per atom, 4.50 g/cm³", "Neighbours: Cs1 has 12 I (6 at 4.26 and 6 at 4.31 Å) [CsI₁₂ cuboctahedron]. Cs2 has 12 I (3 at 4.23, 6 at 4.26 and 3 at 4.27 Å) [CsI₁₂ cuboctahedron]. Sb has 6 I (3 at 2.89 and 3 at 3.14 Å) [SbI₆ octahedron, angles 86 to 93°]. I1 has 2 Sb at 3.14 Å (180° apart) and 4 Cs (2 at 4.23 and 2 at 4.26 Å). I2 has 1 Sb at 2.89 Å and 4 Cs (2 at 4.26, 1 at 4.27 and 1 at 4.31 Å).", "Formation energy: −0.946 eV per atom, from bcc Cs (space group Im-3m), rhombohedral Sb (space group R-3m) and solid I₂ (space group Cmce).", "Magnetism: no moments survive from a start with parallel spins.", "Band gap (MS2): 1.51 eV, indirect, from a point near k = (0.17, 0, 0) to Γ. At their nearest, the two edges' k-points lie 0.14 Å⁻¹ apart. The least direct gap is 1.53 eV, at Γ. Spin–orbit coupling, which is left out, may narrow this gap. In our tests on 207 iodides, pooled over methods from PBE and r²SCAN to hybrids and G₀W₀, it took 0.2 eV off the gap in the median, and up to 0.5. Here k is in the reciprocal axes of the conventional cell.", "With the PAW file Sb_sv_GW, MS2's forces can be rough on this run's grid, so the atoms' positions and the cell may be slightly off, and with them the gap and its edges' k-points."], "on_the_method": {"caveats": ["With the PAW file Sb_sv_GW, MS2's forces can be rough on this run's grid, so the atoms' positions and the cell may be slightly off, and with them the gap and its edges' k-points."]}}, "run_times": {"this_calculation": ["VASP, MS2 single point (14 atoms, 9 k-points, spin-polarised, light settings): 4.8 min on 4 vCPUs (AMD EPYC).", "The learned potential PET-OMat, finite-difference Hessian to precondition DFT's relaxation, 2 runs (14 atoms): 8 to 10 s each on 4 vCPUs (AMD EPYC).", "VASP, MS2 relaxation, 2 runs (14 atoms): 7.1 min (9 k-points, 7 steps) and 8.8 min (36 k-points, 4 steps) on 16 vCPUs.", "VASP, MS2 single point with band energies (14 atoms, 18 k-points, bands at 58 k-points): 7.5 min on 16 vCPUs (AMD EPYC).", "Together these used 6.6 vCPU-hours."]}}